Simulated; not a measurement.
{"material": "amorphous AlBO₃ on GaN", "family": "amorphous insulators on GaN and silicon carbide", "design": {"channel": "GaN", "host": "Al", "guest": "B", "share": 0.5, "nitrogen": 0}, "what": "one periodic stack of amorphous AlBO₃ and GaN(0001), with two interfaces", "formula": "Al27Ga120B27H18N120O90", "method": "Quenched from the melt with the learned potential PET-MAD, and partly relaxed in r²SCAN with the channel's inner planes held. The barriers use this stack's line-up, HSE06 edges for the channel, and dielectric-dependent PBE0 edges for the vibrating glass. The channel is two mirrored halves, whose backs are capped with hydrogen and face each other across a gap.", "check_against_measurements": {"summary": "Barriers for holes were compared with 18 photoemission values from three groups, mostly of simple oxides on GaN. A change of insulator within one group's values was 0.63 eV off, against 1.03 eV for predicting no change, but among the metal oxides alone it was hardly better than predicting no change. Barriers for electrons failed the same check (1.6 eV off, no better than no change), and oxynitrides, the interface's own dipole and the other properties are unchecked.", "properties": {"barrier for holes": {"bar": "missed, with an error in a change of 0.63 eV, where 0.5 was allowed and predicting no change gives 1.03", "least_change_taken_as_resolved": "0.65 eV"}}, "failed": {"barrier for electrons": "an error in a change of 1.63 eV, against a bar of 0.50 and 1.60 for predicting no change"}}, "known_limit": "Against 12 measured cases on GaN and SiC, ten of this method's conduction edges were within about 0.8 eV, as often high as low. MgO's was about 3 eV too low, and that of an oxide of Al and Ti 1.5 eV too high. So a change in the barrier for electrons between insulators was no better than predicting none.", "caveats": ["By our own rule, a cell is partly crystallised if its cations' strongest Bragg peak is over half a perfect crystal's. Glassy ones have 0.15 to 0.4 of it, and some lie between.", "The hybrid's gaps of these glasses can miss those of real films by about 2 eV either way. Silica's is 9.9 eV against a measured 8.9 (Afanas'ev and Stesmans, 2000), and MgO's barriers on GaN are 2.3 eV for holes and 0.1 for electrons, against a measured 1.2 and 2.8 (Supardan and colleagues, 2019)."], "against_photoemission": "This very pair wasn't compared. In the check's Al₂O₃ on GaN, the insulator's conduction edge over the channel's valence edge is 0.13 eV above the median of 3 series of measurements (whose values span 0.8 eV), and the barrier for holes is within 0.1 eV of the median of 2 series of measurements (whose values span 0.8 eV). In the check's Al₀.₆₄Ti₀.₃₆O₁.₆₈ on GaN, the insulator's conduction edge over the channel's valence edge is 1.55 eV above one group's measured value, and the barrier for holes is 0.66 eV above one group's measured value. This design may miss by another amount.", "quench_ps": 13.8, "partly_crystallised": false, "strongest_bragg_peak_of_the_cations": 0.197, "barriers_ev": {"electrons": 3.657, "holes": 1.678}, "r2scan_gap_at_one_k_point_ev": 1.915, "largest_force_left_ev_angstrom": 0.091, "structure_from_learned_potential": {"lattice_angstrom": [[9.567, 5.524, 0.0], [-9.567, 5.524, 0.0], [0.0, 0.0, 48.197]], "sites_fractional": [["Ga", 0.9999, 0.4994, 0.5834], ["Ga", 0.1693, 0.8373, 0.5825], ["Ga", 0.998, 0.0015, 0.5753], ["Ga", 0.1634, 0.3381, 0.5821], ["Ga", 0.3331, 0.671, 0.5825], ["Ga", 0.3341, 0.1674, 0.5808], ["Ga", 0.4939, 0.4962, 0.5816], ["Ga", 0.6617, 0.8311, 0.5825], ["Ga", 0.5038, 0.0076, 0.583], ["Ga", 0.6665, 0.3369, 0.5813], ["Ga", 0.8292, 0.663, 0.5827], ["Ga", 0.8306, 0.1699, 0.5814], ["N", 0.1653, 0.6706, 0.5692], ["N", 0.3334, 0.001, 0.5686], ["N", 0.1655, 0.1698, 0.5687], ["N", 0.331, 0.5014, 0.5687], ["N", 0.5006, 0.8398, 0.569], ["N", 0.4982, 0.3331, 0.5676], ["N", 0.6629, 0.6643, 0.5692], ["N", 0.8299, 0.9985, 0.5689], ["N", 0.6643, 0.1703, 0.5675], ["N", 0.8356, 0.502, 0.5686], ["N", 0.9983, 0.8329, 0.5699], ["N", 0.9994, 0.3332, 0.568], ["Ga", 0.1664, 0.6666, 0.5288], ["Ga", 0.3341, 0.9998, 0.5283], ["Ga", 0.1683, 0.1692, 0.5275], ["Ga", 0.3333, 0.5006, 0.5284], ["Ga", 0.4997, 0.8345, 0.5287], ["Ga", 0.5007, 0.3336, 0.5278], ["Ga", 0.666, 0.6661, 0.5286], ["Ga", 0.8308, 0.9999, 0.5277], ["Ga", 0.6657, 0.167, 0.528], ["Ga", 0.8341, 0.4997, 0.5285], ["Ga", 0.9999, 0.8311, 0.5279], ["Ga", 0.0, 0.3337, 0.5282], ["N", 0.0, 0.5, 0.515], ["N", 0.1667, 0.8333, 0.515], ["N", 0.0, 0.0, 0.515], ["N", 0.1667, 0.3333, 0.515], ["N", 0.3333, 0.6667, 0.515], ["N", 0.3333, 0.1667, 0.515], ["N", 0.5, 0.5, 0.515], ["N", 0.6667, 0.8333, 0.515], ["N", 0.5, 0.0, 0.515], ["N", 0.6667, 0.3333, 0.515], ["N", 0.8333, 0.6667, 0.515], ["N", 0.8333, 0.1667, 0.515], ["Ga", 0.0, 0.5, 0.4744], ["Ga", 0.1667, 0.8333, 0.4744], ["Ga", 0.0, 0.0, 0.4744], ["Ga", 0.1667, 0.3333, 0.4744], ["Ga", 0.3333, 0.6667, 0.4744], ["Ga", 0.3333, 0.1667, 0.4744], ["Ga", 0.5, 0.5, 0.4744], ["Ga", 0.6667, 0.8333, 0.4744], ["Ga", 0.5, 0.0, 0.4744], ["Ga", 0.6667, 0.3333, 0.4744], ["Ga", 0.8333, 0.6667, 0.4744], ["Ga", 0.8333, 0.1667, 0.4744], ["N", 0.1667, 0.6667, 0.4611], ["N", 0.3333, 1.0, 0.4611], ["N", 0.1667, 0.1667, 0.4611], ["N", 0.3333, 0.5, 0.4611], ["N", 0.5, 0.8333, 0.4611], ["N", 0.5, 0.3333, 0.4611], ["N", 0.6667, 0.6667, 0.4611], ["N", 0.8333, 1.0, 0.4611], ["N", 0.6667, 0.1667, 0.4611], ["N", 0.8333, 0.5, 0.4611], ["N", 0.0, 0.8333, 0.4611], ["N", 1.0, 0.3333, 0.4611], ["Ga", 0.1667, 0.6667, 0.4205], ["Ga", 0.3333, 1.0, 0.4205], ["Ga", 0.1667, 0.1667, 0.4205], ["Ga", 0.3333, 0.5, 0.4205], ["Ga", 0.5, 0.8333, 0.4205], ["Ga", 0.5, 0.3333, 0.4205], ["Ga", 0.6667, 0.6667, 0.4205], ["Ga", 0.8333, 1.0, 0.4205], ["Ga", 0.6667, 0.1667, 0.4205], ["Ga", 0.8333, 0.5, 0.4205], ["Ga", 0.0, 0.8333, 0.4205], ["Ga", 1.0, 0.3333, 0.4205], ["N", 0.0, 0.5, 0.4072], ["N", 0.1667, 0.8333, 0.4072], ["N", 0.0, 0.0, 0.4072], ["N", 0.1667, 0.3333, 0.4072], ["N", 0.3333, 0.6667, 0.4072], ["N", 0.3333, 0.1667, 0.4072], ["N", 0.5, 0.5, 0.4072], ["N", 0.6667, 0.8333, 0.4072], ["N", 0.5, 0.0, 0.4072], ["N", 0.6667, 0.3333, 0.4072], ["N", 0.8333, 0.6667, 0.4072], ["N", 0.8333, 0.1667, 0.4072], ["Ga", 0.0, 0.5, 0.3666], ["Ga", 0.1667, 0.8333, 0.3666], ["Ga", 0.0, 0.0, 0.3666], ["Ga", 0.1667, 0.3333, 0.3666], ["Ga", 0.3333, 0.6667, 0.3666], ["Ga", 0.3333, 0.1667, 0.3666], ["Ga", 0.5, 0.5, 0.3666], ["Ga", 0.6667, 0.8333, 0.3666], ["Ga", 0.5, 0.0, 0.3666], ["Ga", 0.6667, 0.3333, 0.3666], ["Ga", 0.8333, 0.6667, 0.3666], ["Ga", 0.8333, 0.1667, 0.3666], ["N", 0.1667, 0.6667, 0.3533], ["N", 0.3333, 1.0, 0.3533], ["N", 0.1667, 0.1667, 0.3533], ["N", 0.3333, 0.5, 0.3533], ["N", 0.5, 0.8333, 0.3533], ["N", 0.5, 0.3333, 0.3533], ["N", 0.6667, 0.6667, 0.3533], ["N", 0.8333, 1.0, 0.3533], ["N", 0.6667, 0.1667, 0.3533], ["N", 0.8333, 0.5, 0.3533], ["N", 0.0, 0.8333, 0.3533], ["N", 1.0, 0.3333, 0.3533], ["H", 0.3333, 1.0, 0.3322], ["H", 0.1667, 0.1667, 0.3322], ["H", 0.3333, 0.5, 0.3322], ["H", 0.5, 0.8333, 0.3322], ["H", 0.6667, 0.6667, 0.3322], ["H", 0.6667, 0.1667, 0.3322], ["H", 0.8333, 0.5, 0.3322], ["H", 0.0, 0.8333, 0.3322], ["H", 1.0, 0.3333, 0.3322], ["Ga", 0.9937, 0.4945, 0.0005], ["Ga", 0.1637, 0.8314, 0.9983], ["Ga", 0.003, 0.9972, 0.0005], ["Ga", 0.1654, 0.3312, 0.9992], ["Ga", 0.3292, 0.6652, 0.0065], ["Ga", 0.3337, 0.1642, 0.0003], ["Ga", 0.4954, 0.4994, 0.9995], ["Ga", 0.6665, 0.8369, 0.996], ["Ga", 0.4977, 0.0004, 0.0006], ["Ga", 0.6664, 0.3337, 0.0025], ["Ga", 0.8355, 0.6667, 0.9994], ["Ga", 0.8358, 0.1658, 0.0021], ["N", 0.1603, 0.6621, 0.013], ["N", 0.3322, 0.9988, 0.0137], ["N", 0.1696, 0.1669, 0.0131], ["N", 0.3278, 0.4983, 0.0143], ["N", 0.4992, 0.8327, 0.0126], ["N", 0.499, 0.3328, 0.013], ["N", 0.6644, 0.6694, 0.011], ["N", 0.8333, 0.9973, 0.0124], ["N", 0.6655, 0.1643, 0.0143], ["N", 0.8315, 0.4993, 0.0147], ["N", 0.0015, 0.8314, 0.014], ["N", 0.0005, 0.3317, 0.0144], ["Ga", 0.164, 0.6663, 0.0543], ["Ga", 0.3328, 0.9998, 0.0538], ["Ga", 0.1671, 0.1667, 0.0536], ["Ga", 0.3323, 0.498, 0.0547], ["Ga", 0.5021, 0.8348, 0.0541], ["Ga", 0.4997, 0.333, 0.0539], ["Ga", 0.6669, 0.6676, 0.0525], ["Ga", 0.8334, 0.9991, 0.0534], ["Ga", 0.6666, 0.1665, 0.0544], ["Ga", 0.8334, 0.5005, 0.0544], ["Ga", 0.0004, 0.8328, 0.0538], ["Ga", 0.0006, 0.3334, 0.0542], ["N", 0.0, 0.5, 0.0672], ["N", 0.1667, 0.8333, 0.0672], ["N", 0.0, 0.0, 0.0672], ["N", 0.1667, 0.3333, 0.0672], ["N", 0.3333, 0.6667, 0.0672], ["N", 0.3333, 0.1667, 0.0672], ["N", 0.5, 0.5, 0.0672], ["N", 0.6667, 0.8333, 0.0672], ["N", 0.5, 0.0, 0.0672], ["N", 0.6667, 0.3333, 0.0672], ["N", 0.8333, 0.6667, 0.0672], ["N", 0.8333, 0.1667, 0.0672], ["Ga", 0.0, 0.5, 0.1078], ["Ga", 0.1667, 0.8333, 0.1078], ["Ga", 0.0, 0.0, 0.1078], ["Ga", 0.1667, 0.3333, 0.1078], ["Ga", 0.3333, 0.6667, 0.1078], ["Ga", 0.3333, 0.1667, 0.1078], ["Ga", 0.5, 0.5, 0.1078], ["Ga", 0.6667, 0.8333, 0.1078], ["Ga", 0.5, 0.0, 0.1078], ["Ga", 0.6667, 0.3333, 0.1078], ["Ga", 0.8333, 0.6667, 0.1078], ["Ga", 0.8333, 0.1667, 0.1078], ["N", 0.1667, 0.6667, 0.1211], ["N", 0.3333, 1.0, 0.1211], ["N", 0.1667, 0.1667, 0.1211], ["N", 0.3333, 0.5, 0.1211], ["N", 0.5, 0.8333, 0.1211], ["N", 0.5, 0.3333, 0.1211], ["N", 0.6667, 0.6667, 0.1211], ["N", 0.8333, 1.0, 0.1211], ["N", 0.6667, 0.1667, 0.1211], ["N", 0.8333, 0.5, 0.1211], ["N", 0.0, 0.8333, 0.1211], ["N", 1.0, 0.3333, 0.1211], ["Ga", 0.1667, 0.6667, 0.1617], ["Ga", 0.3333, 1.0, 0.1617], ["Ga", 0.1667, 0.1667, 0.1617], ["Ga", 0.3333, 0.5, 0.1617], ["Ga", 0.5, 0.8333, 0.1617], ["Ga", 0.5, 0.3333, 0.1617], ["Ga", 0.6667, 0.6667, 0.1617], ["Ga", 0.8333, 1.0, 0.1617], ["Ga", 0.6667, 0.1667, 0.1617], ["Ga", 0.8333, 0.5, 0.1617], ["Ga", 0.0, 0.8333, 0.1617], ["Ga", 1.0, 0.3333, 0.1617], ["N", 0.0, 0.5, 0.1749], ["N", 0.1667, 0.8333, 0.1749], ["N", 0.0, 0.0, 0.1749], ["N", 0.1667, 0.3333, 0.1749], ["N", 0.3333, 0.6667, 0.1749], ["N", 0.3333, 0.1667, 0.1749], ["N", 0.5, 0.5, 0.1749], ["N", 0.6667, 0.8333, 0.1749], ["N", 0.5, 0.0, 0.1749], ["N", 0.6667, 0.3333, 0.1749], ["N", 0.8333, 0.6667, 0.1749], ["N", 0.8333, 0.1667, 0.1749], ["Ga", 0.0, 0.5, 0.2155], ["Ga", 0.1667, 0.8333, 0.2155], ["Ga", 0.0, 0.0, 0.2155], ["Ga", 0.1667, 0.3333, 0.2155], ["Ga", 0.3333, 0.6667, 0.2155], ["Ga", 0.3333, 0.1667, 0.2155], ["Ga", 0.5, 0.5, 0.2155], ["Ga", 0.6667, 0.8333, 0.2155], ["Ga", 0.5, 0.0, 0.2155], ["Ga", 0.6667, 0.3333, 0.2155], ["Ga", 0.8333, 0.6667, 0.2155], ["Ga", 0.8333, 0.1667, 0.2155], ["N", 0.1667, 0.6667, 0.2288], ["N", 0.3333, 1.0, 0.2288], ["N", 0.1667, 0.1667, 0.2288], ["N", 0.3333, 0.5, 0.2288], ["N", 0.5, 0.8333, 0.2288], ["N", 0.5, 0.3333, 0.2288], ["N", 0.6667, 0.6667, 0.2288], ["N", 0.8333, 1.0, 0.2288], ["N", 0.6667, 0.1667, 0.2288], ["N", 0.8333, 0.5, 0.2288], ["N", 0.0, 0.8333, 0.2288], ["N", 1.0, 0.3333, 0.2288], ["H", 0.3333, 1.0, 0.25], ["H", 0.1667, 0.1667, 0.25], ["H", 0.3333, 0.5, 0.25], ["H", 0.5, 0.8333, 0.25], ["H", 0.6667, 0.6667, 0.25], ["H", 0.6667, 0.1667, 0.25], ["H", 0.8333, 0.5, 0.25], ["H", 0.0, 0.8333, 0.25], ["H", 1.0, 0.3333, 0.25], ["Al", 0.4685, 0.492, 0.9313], ["O", 0.9048, 0.6843, 0.8993], ["O", 0.1808, 0.4006, 0.7046], ["B", 0.9584, 0.9849, 0.9401], ["O", 0.5296, 0.7736, 0.6638], ["O", 0.7516, 0.4849, 0.9171], ["O", 0.3518, 0.9913, 0.911], ["B", 0.7727, 0.3476, 0.7213], ["Al", 0.0833, 0.1728, 0.7576], ["B", 0.4887, 0.9782, 0.8417], ["O", 0.6835, 0.0591, 0.7786], ["B", 0.9979, 0.2098, 0.8721], ["O", 0.2291, 0.6368, 0.7096], ["Al", 0.8053, 0.6759, 0.9321], ["O", 0.4569, 0.5916, 0.7918], ["O", 0.6641, 0.8858, 0.959], ["O", 0.4793, 0.3226, 0.9273], ["Al", 0.9329, 0.496, 0.8109], ["Al", 0.3668, 0.4053, 0.7853], ["Al", 0.3154, 0.3108, 0.6336], ["B", 0.6757, 0.4574, 0.8339], ["O", 0.1104, 0.2875, 0.9634], ["O", 0.9639, 0.2312, 0.7529], ["O", 0.4773, 0.4464, 0.6192], ["Al", 0.0682, 0.4998, 0.8705], ["B", 0.4101, 0.2513, 0.6796], ["O", 0.9945, 0.1124, 0.9286], ["O", 0.7718, 0.5334, 0.668], ["O", 0.544, 0.3748, 0.6693], ["O", 0.2568, 0.6077, 0.8687], ["O", 0.3154, 0.1621, 0.619], ["B", 0.6407, 0.7744, 0.8594], ["Al", 0.679, 0.7283, 0.6858], ["Al", 0.5982, 0.4686, 0.7347], ["B", 0.3402, 0.2791, 0.7298], ["B", 0.2081, 0.5232, 0.6945], ["O", 0.6885, 0.5825, 0.7606], ["O", 0.0614, 0.5687, 0.8378], ["O", 0.0252, 0.4929, 0.6197], ["B", 0.8898, 0.9368, 0.6886], ["O", 0.0032, 0.0645, 0.6882], ["O", 0.8063, 0.1701, 0.6174], ["O", 0.9802, 0.303, 0.6666], ["Al", 0.3384, 0.9737, 0.946], ["B", 0.8604, 0.2908, 0.6787], ["O", 0.0562, 0.7156, 0.6559], ["Al", 0.0916, 0.419, 0.6413], ["B", 0.0118, 0.7922, 0.8831], ["Al", 0.6368, 0.6779, 0.8066], ["O", 0.6684, 0.188, 0.9169], ["O", 0.3467, 0.8856, 0.8498], ["O", 0.5105, 0.0594, 0.6209], ["O", 0.7638, 0.7916, 0.7847], ["Al", 0.811, 0.2193, 0.7687], ["O", 0.3488, 0.1391, 0.9605], ["Al", 0.6562, 0.0424, 0.9442], ["Al", 0.3575, 0.7217, 0.6527], ["O", 0.5129, 0.8208, 0.7817], ["Al", 0.2461, 0.7015, 0.8397], ["O", 0.0523, 0.1289, 0.8642], ["O", 0.118, 0.861, 0.7783], ["O", 0.4229, 0.4537, 0.9656], ["O", 0.208, 0.8328, 0.9627], ["O", 0.6124, 0.777, 0.834], ["O", 0.9326, 0.3524, 0.7935], ["B", 0.3524, 0.2305, 0.9402], ["Al", 0.6418, 0.4835, 0.6373], ["B", 0.0943, 0.0336, 0.8687], ["O", 0.5572, 0.3686, 0.8492], ["O", 0.2275, 0.0634, 0.8667], ["O", 0.3625, 0.5032, 0.908], ["O", 0.5013, 0.0097, 0.9617], ["O", 0.7778, 0.4273, 0.8287], ["B", 0.0951, 0.7308, 0.7701], ["O", 0.6871, 0.5798, 0.8249], ["Al", 0.6965, 0.1024, 0.888], ["O", 0.9148, 0.7819, 0.7514], ["O", 0.4171, 0.3319, 0.8102], ["O", 0.6985, 0.3256, 0.9634], ["B", 0.8696, 0.542, 0.9012], ["O", 0.0238, 0.9818, 0.9635], ["Al", 0.0783, 0.3925, 0.7719], ["O", 0.0107, 0.6156, 0.7845], ["O", 0.7483, 0.3038, 0.7476], ["O", 0.389, 0.1253, 0.6699], ["B", 0.1757, 0.8056, 0.6448], ["B", 0.0234, 0.8903, 0.7666], ["Al", 0.6837, 0.1996, 0.6332], ["O", 0.4217, 0.2747, 0.7099], ["O", 0.6297, 0.6473, 0.6517], ["O", 0.6896, 0.4059, 0.7125], ["O", 0.1772, 0.3379, 0.6216], ["O", 0.7663, 0.8919, 0.7023], ["O", 0.6316, 0.6459, 0.9307], ["O", 0.1245, 0.7817, 0.878], ["B", 0.8255, 0.3204, 0.9619], ["B", 0.4185, 0.6984, 0.7939], ["O", 0.1978, 0.2071, 0.7282], ["B", 0.4419, 0.3695, 0.8375], ["O", 0.9372, 0.4811, 0.8921], ["O", 0.0357, 0.0152, 0.7698], ["O", 0.8595, 0.6561, 0.9635], ["O", 0.3446, 0.671, 0.619], ["Al", 0.6359, 0.3161, 0.9286], ["O", 0.3089, 0.6754, 0.8092], ["O", 0.3669, 0.418, 0.8509], ["O", 0.6654, 0.3449, 0.6199], ["O", 0.1863, 0.3203, 0.7803], ["O", 0.4216, 0.3729, 0.751], ["O", 0.3064, 0.8502, 0.656], ["O", 0.6604, 0.9659, 0.9122], ["O", 0.1927, 0.5391, 0.7549], ["O", 0.1643, 0.7332, 0.7461], ["O", 0.8739, 0.348, 0.7052], ["O", 0.6529, 0.8271, 0.6198], ["Al", 0.1361, 0.2349, 0.6921], ["O", 0.9886, 0.8975, 0.876], ["O", 0.6253, 0.5677, 0.7034], ["O", 0.8759, 0.8202, 0.6726], ["O", 0.5747, 0.0533, 0.8621], ["O", 0.226, 0.5501, 0.6654], ["O", 0.5181, 0.9823, 0.8147], ["O", 0.2864, 0.2768, 0.6695], ["O", 0.1925, 0.888, 0.6209], ["Al", 0.2923, 0.4677, 0.8759], ["B", 0.1154, 0.2129, 0.9423], ["B", 0.6623, 0.4675, 0.6872], ["O", 0.0967, 0.3547, 0.8748], ["O", 0.859, 0.8641, 0.9275], ["Al", 0.3588, 0.0404, 0.6385], ["Al", 0.2817, 0.9477, 0.8784], ["B", 0.194, 0.6343, 0.7372], ["B", 0.7885, 0.7203, 0.7649], ["B", 0.574, 0.9572, 0.7915], ["O", 0.2378, 0.229, 0.9308], ["O", 0.9493, 0.4342, 0.9642], ["O", 0.8635, 0.1708, 0.8752], ["O", 0.6635, 0.7738, 0.8845], ["Al", 0.681, 0.824, 0.9221], ["O", 0.8042, 0.1834, 0.9631], ["Al", 0.893, 0.6945, 0.6533], ["O", 0.8089, 0.6374, 0.6203], ["O", 0.7318, 0.2297, 0.6675], ["B", 0.5994, 0.7476, 0.6421]]}, "structure_after_r2scan": {"lattice_angstrom": [[9.567, 5.524, 0.0], [-9.567, 5.524, 0.0], [0.0, 0.0, 48.197]], "sites_fractional": [["Ga", 0.0037, 0.5016, 0.5832], ["Ga", 0.1712, 0.838, 0.5825], ["Ga", 0.9994, 0.0023, 0.5759], ["Ga", 0.1649, 0.3379, 0.5826], ["Ga", 0.3353, 0.6714, 0.5831], ["Ga", 0.3355, 0.1678, 0.5811], ["Ga", 0.495, 0.4963, 0.5823], ["Ga", 0.6633, 0.8321, 0.5826], ["Ga", 0.5056, 0.008, 0.5826], ["Ga", 0.6683, 0.3379, 0.5818], ["Ga", 0.831, 0.664, 0.5833], ["Ga", 0.8318, 0.1709, 0.5816], ["N", 0.1694, 0.673, 0.5691], ["N", 0.335, 0.0019, 0.5686], ["N", 0.1671, 0.1702, 0.5689], ["N", 0.3323, 0.5015, 0.569], ["N", 0.5026, 0.8404, 0.5689], ["N", 0.4999, 0.3338, 0.5679], ["N", 0.6641, 0.6644, 0.5696], ["N", 0.8314, 0.9998, 0.5689], ["N", 0.6659, 0.1717, 0.5675], ["N", 0.8376, 0.5029, 0.5689], ["N", 0.9998, 0.8335, 0.5701], ["N", 0.0014, 0.3341, 0.5682], ["Ga", 0.1673, 0.6671, 0.5288], ["Ga", 0.3343, 0.0001, 0.5284], ["Ga", 0.1684, 0.1693, 0.5277], ["Ga", 0.3335, 0.5006, 0.5287], ["Ga", 0.4999, 0.8346, 0.5288], ["Ga", 0.5009, 0.3338, 0.5281], ["Ga", 0.6659, 0.6659, 0.5289], ["Ga", 0.831, 0.0001, 0.5279], ["Ga", 0.6659, 0.1673, 0.528], ["Ga", 0.8342, 0.4998, 0.5287], ["Ga", 0.9999, 0.8311, 0.5282], ["Ga", 0.0004, 0.3339, 0.5284], ["N", 0.0, 0.5, 0.515], ["N", 0.1667, 0.8333, 0.515], ["N", 0.0, 0.0, 0.515], ["N", 0.1667, 0.3333, 0.515], ["N", 0.3333, 0.6667, 0.515], ["N", 0.3333, 0.1667, 0.515], ["N", 0.5, 0.5, 0.515], ["N", 0.6667, 0.8333, 0.515], ["N", 0.5, 0.0, 0.515], ["N", 0.6667, 0.3333, 0.515], ["N", 0.8333, 0.6667, 0.515], ["N", 0.8333, 0.1667, 0.515], ["Ga", 0.0, 0.5, 0.4744], ["Ga", 0.1667, 0.8333, 0.4744], ["Ga", 0.0, 0.0, 0.4744], ["Ga", 0.1667, 0.3333, 0.4744], ["Ga", 0.3333, 0.6667, 0.4744], ["Ga", 0.3333, 0.1667, 0.4744], ["Ga", 0.5, 0.5, 0.4744], ["Ga", 0.6667, 0.8333, 0.4744], ["Ga", 0.5, 0.0, 0.4744], ["Ga", 0.6667, 0.3333, 0.4744], ["Ga", 0.8333, 0.6667, 0.4744], ["Ga", 0.8333, 0.1667, 0.4744], ["N", 0.1667, 0.6667, 0.4611], ["N", 0.3333, 1.0, 0.4611], ["N", 0.1667, 0.1667, 0.4611], ["N", 0.3333, 0.5, 0.4611], ["N", 0.5, 0.8333, 0.4611], ["N", 0.5, 0.3333, 0.4611], ["N", 0.6667, 0.6667, 0.4611], ["N", 0.8333, 1.0, 0.4611], ["N", 0.6667, 0.1667, 0.4611], ["N", 0.8333, 0.5, 0.4611], ["N", 0.0, 0.8333, 0.4611], ["N", 1.0, 0.3333, 0.4611], ["Ga", 0.1667, 0.6667, 0.4205], ["Ga", 0.3333, 1.0, 0.4205], ["Ga", 0.1667, 0.1667, 0.4205], ["Ga", 0.3333, 0.5, 0.4205], ["Ga", 0.5, 0.8333, 0.4205], ["Ga", 0.5, 0.3333, 0.4205], ["Ga", 0.6667, 0.6667, 0.4205], ["Ga", 0.8333, 1.0, 0.4205], ["Ga", 0.6667, 0.1667, 0.4205], ["Ga", 0.8333, 0.5, 0.4205], ["Ga", 0.0, 0.8333, 0.4205], ["Ga", 1.0, 0.3333, 0.4205], ["N", 0.0, 0.5, 0.4072], ["N", 0.1667, 0.8333, 0.4072], ["N", 0.0, 0.0, 0.4072], ["N", 0.1667, 0.3333, 0.4072], ["N", 0.3333, 0.6667, 0.4072], ["N", 0.3333, 0.1667, 0.4072], ["N", 0.5, 0.5, 0.4072], ["N", 0.6667, 0.8333, 0.4072], ["N", 0.5, 0.0, 0.4072], ["N", 0.6667, 0.3333, 0.4072], ["N", 0.8333, 0.6667, 0.4072], ["N", 0.8333, 0.1667, 0.4072], ["Ga", 0.0, 0.5, 0.3666], ["Ga", 0.1667, 0.8333, 0.3666], ["Ga", 0.0, 0.0, 0.3666], ["Ga", 0.1667, 0.3333, 0.3666], ["Ga", 0.3333, 0.6667, 0.3666], ["Ga", 0.3333, 0.1667, 0.3666], ["Ga", 0.5, 0.5, 0.3666], ["Ga", 0.6667, 0.8333, 0.3666], ["Ga", 0.5, 0.0, 0.3666], ["Ga", 0.6667, 0.3333, 0.3666], ["Ga", 0.8333, 0.6667, 0.3666], ["Ga", 0.8333, 0.1667, 0.3666], ["N", 0.1667, 0.6667, 0.3533], ["N", 0.3333, 1.0, 0.3533], ["N", 0.1667, 0.1667, 0.3533], ["N", 0.3333, 0.5, 0.3533], ["N", 0.5, 0.8333, 0.3533], ["N", 0.5, 0.3333, 0.3533], ["N", 0.6667, 0.6667, 0.3533], ["N", 0.8333, 1.0, 0.3533], ["N", 0.6667, 0.1667, 0.3533], ["N", 0.8333, 0.5, 0.3533], ["N", 0.0, 0.8333, 0.3533], ["N", 1.0, 0.3333, 0.3533], ["H", 0.3333, 1.0, 0.3322], ["H", 0.1667, 0.1667, 0.3322], ["H", 0.3333, 0.5, 0.3322], ["H", 0.5, 0.8333, 0.3322], ["H", 0.6667, 0.6667, 0.3322], ["H", 0.6667, 0.1667, 0.3322], ["H", 0.8333, 0.5, 0.3322], ["H", 0.0, 0.8333, 0.3322], ["H", 1.0, 0.3333, 0.3322], ["Ga", 0.9939, 0.4932, 0.0003], ["Ga", 0.1645, 0.8305, 0.9983], ["Ga", 0.003, 0.9957, 0.0004], ["Ga", 0.1656, 0.3293, 0.999], ["Ga", 0.3299, 0.6652, 0.0061], ["Ga", 0.3344, 0.1634, 0.0002], ["Ga", 0.4953, 0.4977, 0.9993], ["Ga", 0.6663, 0.8354, 0.9961], ["Ga", 0.4992, 0.0003, 0.0008], ["Ga", 0.6671, 0.3331, 0.0019], ["Ga", 0.8353, 0.6653, 0.9991], ["Ga", 0.8367, 0.1651, 0.0019], ["N", 0.1605, 0.6609, 0.013], ["N", 0.3332, 0.9983, 0.0137], ["N", 0.17, 0.1654, 0.0131], ["N", 0.328, 0.4976, 0.014], ["N", 0.4999, 0.8323, 0.0128], ["N", 0.4999, 0.3318, 0.013], ["N", 0.6642, 0.668, 0.011], ["N", 0.8338, 0.9965, 0.0124], ["N", 0.6669, 0.1645, 0.0143], ["N", 0.8317, 0.4981, 0.0145], ["N", 0.0015, 0.8298, 0.0139], ["N", 0.0014, 0.3308, 0.0143], ["Ga", 0.1639, 0.666, 0.0541], ["Ga", 0.3329, 0.9998, 0.0537], ["Ga", 0.1672, 0.1666, 0.0535], ["Ga", 0.3321, 0.4979, 0.0544], ["Ga", 0.502, 0.8347, 0.054], ["Ga", 0.4999, 0.3328, 0.0537], ["Ga", 0.6668, 0.6675, 0.0524], ["Ga", 0.8335, 0.9991, 0.0534], ["Ga", 0.6667, 0.1667, 0.0543], ["Ga", 0.8333, 0.5003, 0.0542], ["Ga", 0.0003, 0.8326, 0.0537], ["Ga", 0.0006, 0.3334, 0.0541], ["N", 0.0, 0.5, 0.0672], ["N", 0.1667, 0.8333, 0.0672], ["N", 0.0, 0.0, 0.0672], ["N", 0.1667, 0.3333, 0.0672], ["N", 0.3333, 0.6667, 0.0672], ["N", 0.3333, 0.1667, 0.0672], ["N", 0.5, 0.5, 0.0672], ["N", 0.6667, 0.8333, 0.0672], ["N", 0.5, 0.0, 0.0672], ["N", 0.6667, 0.3333, 0.0672], ["N", 0.8333, 0.6667, 0.0672], ["N", 0.8333, 0.1667, 0.0672], ["Ga", 0.0, 0.5, 0.1078], ["Ga", 0.1667, 0.8333, 0.1078], ["Ga", 0.0, 0.0, 0.1078], ["Ga", 0.1667, 0.3333, 0.1078], ["Ga", 0.3333, 0.6667, 0.1078], ["Ga", 0.3333, 0.1667, 0.1078], ["Ga", 0.5, 0.5, 0.1078], ["Ga", 0.6667, 0.8333, 0.1078], ["Ga", 0.5, 0.0, 0.1078], ["Ga", 0.6667, 0.3333, 0.1078], ["Ga", 0.8333, 0.6667, 0.1078], ["Ga", 0.8333, 0.1667, 0.1078], ["N", 0.1667, 0.6667, 0.1211], ["N", 0.3333, 1.0, 0.1211], ["N", 0.1667, 0.1667, 0.1211], ["N", 0.3333, 0.5, 0.1211], ["N", 0.5, 0.8333, 0.1211], ["N", 0.5, 0.3333, 0.1211], ["N", 0.6667, 0.6667, 0.1211], ["N", 0.8333, 1.0, 0.1211], ["N", 0.6667, 0.1667, 0.1211], ["N", 0.8333, 0.5, 0.1211], ["N", 0.0, 0.8333, 0.1211], ["N", 1.0, 0.3333, 0.1211], ["Ga", 0.1667, 0.6667, 0.1617], ["Ga", 0.3333, 1.0, 0.1617], ["Ga", 0.1667, 0.1667, 0.1617], ["Ga", 0.3333, 0.5, 0.1617], ["Ga", 0.5, 0.8333, 0.1617], ["Ga", 0.5, 0.3333, 0.1617], ["Ga", 0.6667, 0.6667, 0.1617], ["Ga", 0.8333, 1.0, 0.1617], ["Ga", 0.6667, 0.1667, 0.1617], ["Ga", 0.8333, 0.5, 0.1617], ["Ga", 0.0, 0.8333, 0.1617], ["Ga", 1.0, 0.3333, 0.1617], ["N", 0.0, 0.5, 0.1749], ["N", 0.1667, 0.8333, 0.1749], ["N", 0.0, 0.0, 0.1749], ["N", 0.1667, 0.3333, 0.1749], ["N", 0.3333, 0.6667, 0.1749], ["N", 0.3333, 0.1667, 0.1749], ["N", 0.5, 0.5, 0.1749], ["N", 0.6667, 0.8333, 0.1749], ["N", 0.5, 0.0, 0.1749], ["N", 0.6667, 0.3333, 0.1749], ["N", 0.8333, 0.6667, 0.1749], ["N", 0.8333, 0.1667, 0.1749], ["Ga", 0.0, 0.5, 0.2155], ["Ga", 0.1667, 0.8333, 0.2155], ["Ga", 0.0, 0.0, 0.2155], ["Ga", 0.1667, 0.3333, 0.2155], ["Ga", 0.3333, 0.6667, 0.2155], ["Ga", 0.3333, 0.1667, 0.2155], ["Ga", 0.5, 0.5, 0.2155], ["Ga", 0.6667, 0.8333, 0.2155], ["Ga", 0.5, 0.0, 0.2155], ["Ga", 0.6667, 0.3333, 0.2155], ["Ga", 0.8333, 0.6667, 0.2155], ["Ga", 0.8333, 0.1667, 0.2155], ["N", 0.1667, 0.6667, 0.2288], ["N", 0.3333, 1.0, 0.2288], ["N", 0.1667, 0.1667, 0.2288], ["N", 0.3333, 0.5, 0.2288], ["N", 0.5, 0.8333, 0.2288], ["N", 0.5, 0.3333, 0.2288], ["N", 0.6667, 0.6667, 0.2288], ["N", 0.8333, 1.0, 0.2288], ["N", 0.6667, 0.1667, 0.2288], ["N", 0.8333, 0.5, 0.2288], ["N", 0.0, 0.8333, 0.2288], ["N", 1.0, 0.3333, 0.2288], ["H", 0.3333, 1.0, 0.25], ["H", 0.1667, 0.1667, 0.25], ["H", 0.3333, 0.5, 0.25], ["H", 0.5, 0.8333, 0.25], ["H", 0.6667, 0.6667, 0.25], ["H", 0.6667, 0.1667, 0.25], ["H", 0.8333, 0.5, 0.25], ["H", 0.0, 0.8333, 0.25], ["H", 1.0, 0.3333, 0.25], ["Al", 0.4634, 0.4854, 0.931], ["O", 0.9056, 0.6862, 0.8991], ["O", 0.1761, 0.3939, 0.7034], ["B", 0.9551, 0.978, 0.9403], ["O", 0.5403, 0.7787, 0.6644], ["O", 0.7527, 0.4829, 0.9161], ["O", 0.3626, 0.9926, 0.9117], ["B", 0.7804, 0.3616, 0.7226], ["Al", 0.1052, 0.1887, 0.7605], ["B", 0.4977, 0.9856, 0.8417], ["O", 0.7013, 0.0796, 0.7804], ["B", 0.0082, 0.2148, 0.8722], ["O", 0.2374, 0.6355, 0.7079], ["Al", 0.8004, 0.6694, 0.9317], ["O", 0.4815, 0.6094, 0.7908], ["O", 0.6619, 0.8815, 0.959], ["O", 0.4787, 0.3179, 0.927], ["Al", 0.9488, 0.5154, 0.8095], ["Al", 0.3903, 0.4228, 0.7853], ["Al", 0.3172, 0.3089, 0.6346], ["B", 0.6954, 0.4767, 0.8336], ["O", 0.1086, 0.282, 0.9635], ["O", 0.9834, 0.2432, 0.7547], ["O", 0.4786, 0.444, 0.6198], ["Al", 0.0758, 0.5119, 0.8689], ["B", 0.4194, 0.2489, 0.6804], ["O", 0.9931, 0.1058, 0.9289], ["O", 0.775, 0.5417, 0.6692], ["O", 0.5496, 0.3782, 0.6708], ["O", 0.2659, 0.6138, 0.8679], ["O", 0.3157, 0.1606, 0.6193], ["B", 0.6452, 0.7749, 0.8594], ["Al", 0.6718, 0.7375, 0.6854], ["Al", 0.623, 0.5022, 0.7364], ["B", 0.362, 0.2859, 0.7308], ["B", 0.2119, 0.5187, 0.6932], ["O", 0.7151, 0.6216, 0.7609], ["O", 0.0778, 0.5884, 0.8363], ["O", 0.05, 0.5112, 0.6187], ["B", 0.8901, 0.941, 0.6904], ["O", 0.0076, 0.0673, 0.6918], ["O", 0.8116, 0.1806, 0.6175], ["O", 0.9724, 0.3183, 0.6651], ["Al", 0.3412, 0.9711, 0.9464], ["B", 0.8554, 0.299, 0.6784], ["O", 0.0574, 0.7267, 0.6572], ["Al", 0.0946, 0.4207, 0.641], ["B", 0.0194, 0.7994, 0.885], ["Al", 0.661, 0.6992, 0.8059], ["O", 0.6765, 0.1887, 0.9169], ["O", 0.3567, 0.8897, 0.8502], ["O", 0.5138, 0.0603, 0.6204], ["O", 0.7943, 0.8261, 0.7866], ["Al", 0.8303, 0.2369, 0.7695], ["O", 0.35, 0.1358, 0.9607], ["Al", 0.6567, 0.0395, 0.9439], ["Al", 0.365, 0.7222, 0.6529], ["O", 0.5359, 0.8384, 0.7819], ["Al", 0.2633, 0.7093, 0.8384], ["O", 0.0786, 0.146, 0.8665], ["O", 0.1488, 0.8762, 0.7766], ["O", 0.4219, 0.4467, 0.9656], ["O", 0.2099, 0.8303, 0.9629], ["O", 0.6264, 0.7884, 0.8341], ["O", 0.9537, 0.3718, 0.7937], ["B", 0.3524, 0.2254, 0.9401], ["Al", 0.6451, 0.4854, 0.6383], ["B", 0.1102, 0.0425, 0.8705], ["O", 0.5792, 0.3933, 0.8501], ["O", 0.2408, 0.0659, 0.8675], ["O", 0.3527, 0.4937, 0.9086], ["O", 0.5034, 0.0074, 0.962], ["O", 0.7943, 0.443, 0.8277], ["B", 0.1094, 0.742, 0.7676], ["O", 0.7087, 0.5992, 0.8242], ["Al", 0.7053, 0.1026, 0.8881], ["O", 0.9437, 0.8195, 0.7521], ["O", 0.4413, 0.3516, 0.8105], ["O", 0.6974, 0.3221, 0.9628], ["B", 0.8706, 0.5436, 0.8999], ["O", 0.0204, 0.9734, 0.9637], ["Al", 0.0992, 0.4091, 0.7726], ["O", 0.018, 0.6306, 0.7823], ["O", 0.766, 0.3228, 0.7492], ["O", 0.3996, 0.1258, 0.6691], ["B", 0.1778, 0.8053, 0.6452], ["B", 0.0567, 0.9165, 0.7683], ["Al", 0.6845, 0.2013, 0.6337], ["O", 0.428, 0.262, 0.7106], ["O", 0.6307, 0.6471, 0.6511], ["O", 0.6987, 0.4237, 0.7146], ["O", 0.1787, 0.3356, 0.6221], ["O", 0.767, 0.8942, 0.7044], ["O", 0.6266, 0.6393, 0.9306], ["O", 0.1312, 0.7864, 0.8806], ["B", 0.8248, 0.3166, 0.9614], ["B", 0.4404, 0.7137, 0.7932], ["O", 0.2178, 0.2199, 0.7309], ["B", 0.4615, 0.388, 0.8381], ["O", 0.9384, 0.4853, 0.8895], ["O", 0.075, 0.041, 0.7755], ["O", 0.852, 0.648, 0.9632], ["O", 0.3697, 0.6812, 0.6191], ["Al", 0.6371, 0.3137, 0.9277], ["O", 0.3273, 0.685, 0.808], ["O", 0.3808, 0.4305, 0.8512], ["O", 0.6682, 0.3476, 0.6204], ["O", 0.2099, 0.3414, 0.7816], ["O", 0.4466, 0.3889, 0.7508], ["O", 0.3089, 0.8461, 0.656], ["O", 0.6608, 0.9626, 0.912], ["O", 0.2097, 0.552, 0.7541], ["O", 0.1691, 0.7365, 0.7429], ["O", 0.8728, 0.3566, 0.705], ["O", 0.6655, 0.8347, 0.6199], ["Al", 0.1517, 0.2303, 0.6952], ["O", 0.0012, 0.9092, 0.8787], ["O", 0.6252, 0.5778, 0.7036], ["O", 0.8724, 0.8312, 0.6718], ["O", 0.5857, 0.0596, 0.8619], ["O", 0.2359, 0.5473, 0.6644], ["O", 0.5231, 0.9909, 0.8145], ["O", 0.2925, 0.2725, 0.6707], ["O", 0.1975, 0.8867, 0.6209], ["Al", 0.2943, 0.4695, 0.8756], ["B", 0.1141, 0.207, 0.9425], ["B", 0.6653, 0.4761, 0.6884], ["O", 0.0983, 0.3624, 0.8728], ["O", 0.8542, 0.8576, 0.9279], ["Al", 0.3625, 0.0397, 0.6381], ["Al", 0.291, 0.9483, 0.8792], ["B", 0.2037, 0.6393, 0.7354], ["B", 0.8181, 0.7592, 0.7658], ["B", 0.59, 0.974, 0.792], ["O", 0.2365, 0.2224, 0.9312], ["O", 0.9479, 0.4309, 0.9641], ["O", 0.8712, 0.1625, 0.8756], ["O", 0.6579, 0.7645, 0.8848], ["Al", 0.6769, 0.8182, 0.9221], ["O", 0.8036, 0.1797, 0.9632], ["Al", 0.8932, 0.7033, 0.6542], ["O", 0.8134, 0.6397, 0.6208], ["O", 0.7234, 0.2279, 0.6684], ["B", 0.6054, 0.7496, 0.6412]]}, "definitions": "The barrier for holes is the channel's valence edge less the insulator's, and that for electrons is the insulator's conduction edge less the channel's. By our own rule, the glass's valence edge passes over one filled level for every 20 anions, which in oxides usually puts it 0.2 to 0.7 eV under the highest, and with nitrogen can put it further. Its conduction edge passes over up to as many empty levels that are spread over fewer than ten atoms.", "run_times": ["r²SCAN and HSE06 on the channel's crystal (4 atoms): 11 s on 16 vCPUs (Intel Xeon).", "melt, quench and vibrations of the glass with PET-MAD, 6 runs (130 atoms): 977 to 2,703 s each on 4 vCPUs (AMD EPYC, Intel Xeon).", "r²SCAN relaxation of the glass in the DFT code, 6 runs (130 atoms): 220 to 573 s each on 16 vCPUs (AMD EPYC, Intel Xeon).", "levels of the glass in the DFT code, once with HSE06 and twice with dielectric-dependent PBE0, 6 runs (130 atoms): 246 to 554 s each on 16 vCPUs (AMD EPYC, Intel Xeon).", "melt and quench of the insulator on the channel with PET-MAD, 10 runs (312 atoms): 1,243 to 1,884 s each on 16 vCPUs (AMD EPYC).", "r²SCAN relaxation of the stack in the DFT code, 10 runs (402 atoms): 347 to 809 s each on 16 vCPUs (AMD EPYC, Intel Xeon)."]}